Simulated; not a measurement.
{"formula": "LaYRh4Ge4", "space_group": "P4/mmm", "property": "relaxed structure and formation energy", "method": {"name": "r²SCAN", "program": "dft", "known_error": "On alloys and other crystals with few anions or none in our tests, it missed measured formation enthalpies by 0.05 eV per atom and volumes by 1.5% on average. Its competing phases and elements may have used any of our builds. Put on one zero, their energies agreed within 0.13 meV per atom in nine of ten, but about one magnetic run in fifty ended in another state."}, "notes": ["A learned potential took the relaxation's first steps, and DFT finished it. No distortion of lower symmetry was looked for, except any that an order of spins or orbitals brings, so the crystal may be unstable against one.", "The hull is built from a list of measured and predicted phases of these elements, in the same method. Most of those were relaxed by a learned potential and then loosely by DFT, which in a few left the potential's cell as it was.", "In our tests the cohesive energies of 22 transition metals missed by 0.4 eV per atom on average, and a compound carries its elements' errors in proportion.", "The states at the Fermi level are averaged over about 0.1 eV.", "A label such as Ge1 counts that element's sites, in the structure's order.", "The formation energy is relative to double hcp La, hcp Y (ferromagnetic in r²SCAN, unlike the real metal; the moments lower that metal by about 40 meV per Y atom), fcc Rh and diamond Ge.", "Our list of phases has no other structure of this formula, so none was compared."], "values": {"formation_energy_eV_per_atom": -0.96, "energy_above_hull_meV_per_atom": 1, "cohesive_energy_eV_per_atom": 5.49, "band_gap_eV": 0.0, "states_at_fermi_level_per_eV_per_atom": 0.5, "unenhanced_sommerfeld_coefficient_mJ_per_K2_per_mol_of_atoms": 1.18, "density_g_per_cm3": 8.56, "volume_Å3_per_atom": 18.05, "magnetic_order": "none", "dimensions_of_bonding": 3, "is_polar": false, "nearest_neighbours_Å": {"Rh–Ge": 2.45, "Y–Ge": 3.19, "La–Ge": 3.24}, "neighbours": {"La": "8 Ge at 3.24 Å and 8 Rh at 3.40 Å", "Y": "8 Ge at 3.19 Å and 8 Rh at 3.29 Å", "Rh": "4 Ge at 2.45 Å, 4 Rh at 2.93 Å, 2 Y at 3.29 Å and 2 La at 3.40 Å", "Ge1": "4 Rh at 2.45 Å, 1 Ge at 2.51 Å and 4 Y at 3.19 Å", "Ge2": "4 Rh at 2.45 Å, 1 Ge at 2.76 Å and 4 La at 3.24 Å"}, "lowest_mixture_of_other_formulas": [{"formula": "LaRh2Ge2", "space_group": "I4/mmm", "share_of_atoms": 0.5, "formation_energy_eV_per_atom": -0.967, "structure_is_from": "the Materials Project"}, {"formula": "YRh2Ge2", "space_group": "I4/mmm", "share_of_atoms": 0.5, "formation_energy_eV_per_atom": -0.955, "structure_is_from": "the Materials Project"}], "energy_above_that_mixture_meV_per_atom": 1}, "structure": {"cell": {"a": 4.146, "c": 10.498}, "sites": [["La", "1a", 0, 0, 0], ["Y", "1d", 0.5, 0.5, 0.5], ["Rh", "4i", 0, 0.5, 0.2561], ["Ge", "2g", 0, 0, 0.3803], ["Ge", "2h", 0.5, 0.5, 0.1316]], "relaxed_in": "r²SCAN", "before_relaxation": {"source": "a guess, made by putting other elements into another crystal's structure, and relaxing or resizing it with learned potentials", "space_group": "P4/mmm", "cell": {"a": 4.146, "c": 10.467}, "sites": [["La", "1a", 0, 0, 0], ["Y", "1d", 0.5, 0.5, 0.5], ["Rh", "4i", 0, 0.5, 0.257], ["Ge", "2g", 0, 0, 0.3801], ["Ge", "2h", 0.5, 0.5, 0.1312]]}}, "notes_on_the_results": {"notes": ["The relaxed crystal is itself among the listed phases, one built by analogy with a form of SmYMn₄Ge₄.", "No lower state came from starting with parallel or opposed spins."]}, "run_times": {"relaxation_and_ground_state": ["The learned potential PET-MAD, first guess at the structure, which DFT may not use (10 atoms): 10 s on 4 vCPUs (Intel Xeon).", "r²SCAN single point, 10 runs (10 atoms): from 9 s (196 k-points, light settings) to 21 s (196 k-points, spin-polarised, light settings) on 4 vCPUs (AMD EPYC), summing to 2.5 min.", "r²SCAN single point, 2 runs (20 atoms, spin-polarised, light settings): 14 s (98 k-points) and 17 s (108 k-points) on 16 vCPUs (AMD EPYC).", "r²SCAN relaxation (10 atoms, 200 k-points, 5 steps): 14 s on 4 vCPUs (AMD EPYC).", "r²SCAN single point with band energies (10 atoms, 256 k-points, bands at 126 k-points): 9 s on 16 vCPUs (AMD EPYC).", "Together these used 22 vCPU-minutes."]}}